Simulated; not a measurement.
{"formula": "Li8TaO6", "space_group": "P-1", "property": "orbital make-up of the electronic states", "method": {"name": "r²SCAN, with Löwdin's projections of the states", "program": "our DFT code", "known_error": "In our tests on 61 crystals, our DFT code and VASP agreed within 0.05 eV on a centre and 1 point on a share nine times in ten, but another choice of orbitals often changes a share by 10 to 60% of itself, and typically moves a centre by 0.1 eV, or by 0.3 for an early metal's d and 0.7 for a metal's p."}, "notes": ["Our DFT code projects the states on free atoms' orbitals, made orthogonal by Löwdin's method, and our own script averages over energy, so counts and shares are approximate.", "A shell's centre is the mean energy of the middle 80% of its filled states, over all its element's atoms, and its marks are the means around their 10% and 90% points. Its count includes its share of the bonds, so a formally empty shell has one too.", "What a shell has below the lowest energy that is counted, as in the 2s bands of N, O and F, is left out, so its count can be short.", "Energies are from the valence-band top, and states are counted down to −12 eV. A shell may have gaps between its marks, so its centre is a mean and needn't be a level. Weight in a distant band can pull a mark far out, and the centre too.", "The shares of the highest filled and the lowest empty state are means over any states that are degenerate with them. Those within 0.3 eV can differ, since a flatter band nearby can outweigh that state.", "The rest of the states lies in shells that aren't named, such as most elements' outer s, or in no orbital, as between the atoms. Most metals' empty p shells aren't projected on, so their neighbours' counts and shares take in part of that weight.", "These states are calculated without spin–orbit coupling, which would split Ta 5d.", "The remaining notes are on the crystal's structure and ground state.", "The magnetic orders were compared without spin–orbit coupling, which is strong on Ta, and can change which is lowest.", "r²SCAN can choose the wrong magnetic order, or give one to a crystal that really has none."], "caution": "The crystal's structure or ground state is in some doubt; see the notes after the results.", "structure": {"cell": {"a": 5.33, "b": 5.446, "c": 5.932, "alpha": 91.01, "beta": 116.07, "gamma": 118.96}, "sites": [["Li", "2i", 0.1293, 0.2355, 0.636], ["Li", "2i", 0.2625, 0.4973, 0.3674], ["Li", "2i", 0.3009, 0.6301, 0.9745], ["Li", "2i", 0.4126, 0.8986, 0.6481], ["Ta", "1a", 0, 0, 0], ["O", "2i", 0.1291, 0.9052, 0.7542], ["O", "2i", 0.1541, 0.7629, 0.2442], ["O", "2i", 0.4783, 0.3917, 0.2388]], "relaxed_in": "r²SCAN", "starting_structure": "a calculated one from the Open Quantum Materials Database"}, "values": {"filled_shells": {"Ta 5d": {"electrons_per_atom": 2.8, "centre_eV": -5.71, "lower_mark_eV": -7.8, "upper_mark_eV": -0.1}, "O 2p": {"electrons_per_atom": 5.3, "centre_eV": -6.02, "lower_mark_eV": -7.6, "upper_mark_eV": -4.9}}, "shares_within_0.3_eV_of_the_valence_band_top_percent": {"Ta 5d": 72, "O 2p": 22, "the rest": 6}, "shares_within_0.3_eV_of_the_conduction_band_bottom_percent": {"Ta 5d": 72, "O 2p": 18, "the rest": 10}, "shares_of_the_highest_filled_state_percent": {"Ta 5d": 71, "O 2p": 24, "the rest": 5}, "shares_of_the_lowest_empty_state_percent": {"Ta 5d": 72, "O 2p": 15, "the rest": 13}}, "ground_state": {"method": "r²SCAN", "program": "our DFT code", "energy_above_hull_meV_per_atom": 91, "magnetic_order": "antiferromagnetic"}, "notes_on_the_results": {"notes": ["The remaining notes are on the crystal's structure and ground state.", "The crystal's relaxation began in space group R-3 with 15 atoms in the primitive cell, and didn't keep that symmetry.", "Without a U, the gap in r²SCAN of a compound with moments on an open d shell can be several times too narrow."]}, "run_times": {"this_property": ["Our DFT code, r²SCAN single point with density of states (30 atoms, 144 k-points, 792-point k-mesh for the density of states, spin-polarised): 67 s on 16 vCPUs (AMD EPYC)."]}}